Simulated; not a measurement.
{"formula": "Li4DySc3Se8", "space_group": "R-3m", "property": "refractive index and optical absorption", "method": {"name": "r²SCAN by independent particles, moved to HSE06's gap, without excitons, local fields, phonons or spin–orbit coupling", "program": "our DFT code", "known_error": "We have no test with 4f electrons held in the core, and in our tests on 54 other crystals with direct gaps over 1.2 eV, it missed the refractive index measured below the gap by 3% on average."}, "notes": ["The 4f electrons of Dy are held in the core, so every transition from or to them is missing, and the real crystal can absorb light below these onsets.", "The onsets share the error of HSE06's gap. In our tests on six semiconductors with 4f electrons in the core, HSE06's gap was narrower than the measured one, mostly an edge of absorption, by 0.35 eV on average and by up to 0.6.", "The remaining notes are on the crystal's structure and ground state.", "Dy is calculated as trivalent, with its 4f electrons held in the core, so their moment and levels are left out. Its PAW file is pslibrary's, regenerated with an added f projector that was set by agreement with VASP.", "The gap in r²SCAN is typically 20 to 30% too narrow, by our tests."], "caution": "Some of these results are doubtful; see the notes after them.", "values": {"refractive_index_at_long_wavelengths": 2.59, "electronic_permittivity": 6.71, "refractive_index_at_589_nm": 2.84, "refractive_index_at_589_nm_by_polarisation": {"across c": 2.92, "along c": 2.66}, "birefringence_at_long_wavelengths": 0.165, "birefringence_at_589_nm": 0.264, "abbe_number": null, "onset_of_direct_absorption_at_1_per_μm_eV": 2.94, "onset_above_band_gap_eV": 0.85, "onset_of_direct_absorption_at_10_per_μm_eV": 3.07, "direct_absorption_at_589_nm_per_μm": 0.0072, "efficiency_of_an_ideal_solar_cell_0.5_μm_thick_by_direct_absorption_percent": 5.2}, "structure": {"cell": {"a": 7.821, "c": 19.265}, "sites": [["Li", "3a", 0, 0, 0], ["Li", "9e", 0.5, 0, 0], ["Dy", "3b", 0, 0, 0.5], ["Sc", "9d", 0.5, 0, 0.5], ["Se", "6c", 0, 0, 0.2464], ["Se", "18h", 0.1614, 0.8386, 0.0849]], "relaxed_in": "r²SCAN", "starting_structure": "a calculated one from the Alexandria database"}, "ground_state": {"method": "r²SCAN", "program": "our DFT code", "energy_above_hull_meV_per_atom": 8, "magnetic_order_without_4f_moments": "none"}, "notes_on_the_results": {"notes": ["Every transition is moved up by 0.52 eV, which makes the least direct gap 2.09 eV, as in HSE06. That is also its band gap. The calculated cell is nearly 4 copies of a smaller one, whose bands it folds together, so the least direct gap here may be an indirect gap of that smaller cell.", "The transition across r²SCAN's least direct gap, at Γ in this cell's folded zone, is forbidden or nearly so: its Kane energy 2|p|²/m is under 0.01 eV. The first transition at that point whose mean Kane energy is 1 eV or more lies 0.87 eV higher.", "Direct absorption that is under 1 per μm, but can still matter in a thick piece, begins at the least direct gap of 2.09 eV.", "Some polarisation reaches 1 per μm at 2.93 eV, and at 3.08 eV all of them do, a spread of 0.15 eV. By axis, it is first reached at 2.93 eV across c and 3.08 eV along c.", "Up to 9 eV, the mean ε₂, smoothed by 0.1 eV, has peaks of 13 at 3.5 eV, 9.6 at 5.1 eV and 6.9 at 8.1 eV.", "Light of 589 nm lies above the direct gap, so the index there is the real part of a complex one, which we haven't tested and which can change fast with the wavelength. The mean index rises by 0.2604 from 656 to 486 nm, for an Abbe number of 7.1, which doesn't count, since the crystal absorbs at or near those wavelengths.", "Sunlight (AM1.5G) offers 12.7 mA/cm² above the band gap of 2.09 eV, of which a film 500 nm thick on a mirror, with no reflection at its front, absorbs 3.2. With only the radiative loss of a perfect absorber with that gap, a film's efficiency would be 5.2%."]}, "run_times": {"this_property": ["Our DFT code, HSE06 single point with band energies (16 atoms, 3×3×3 k-mesh, bands at 2 k-points): 84 s on 16 vCPUs (Intel Xeon).", "Our DFT code, r²SCAN single point with independent-particle optics (16 atoms, 4×4×4 k-mesh, 177 bands, k·p interpolation between the k-points): 1.9 min on 4 vCPUs (Intel Xeon).", "Our DFT code, r²SCAN single point with independent-particle optics (16 atoms, 4×4×4 k-mesh, 1 k-point for the optics, 47 empty bands): 29 s on 4 vCPUs (Intel Xeon).", "Together these used 32 vCPU-minutes."]}}